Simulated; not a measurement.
{"formula": "C9H11AlN2", "space_group": "C2/m", "property": "orbital make-up of the electronic states", "method": {"name": "r²SCAN+rVV10, with Löwdin's projections of the states", "program": "our DFT code", "known_error": "In our tests on 61 crystals, our DFT code and VASP agreed within 0.05 eV on a centre and 1 point on a share nine times in ten, but another choice of orbitals often changes a share by 10 to 60% of itself, and typically moves a centre by 0.1 eV, or by 0.3 for an early metal's d and 0.7 for a metal's p."}, "notes": ["Our DFT code projects the states on free atoms' orbitals, made orthogonal by Löwdin's method, and our own script averages over energy, so counts and shares are approximate.", "A shell's centre is the mean energy of the middle 80% of its filled states, over all its element's atoms, and its marks are the means around their 10% and 90% points. Its count includes its share of the bonds, so a formally empty shell has one too.", "Energies are from the valence-band top, and states are counted down to −12 eV. A shell may have gaps between its marks, so its centre is a mean and needn't be a level. Weight in a distant band can pull a mark far out, and the centre too.", "The shares of the highest filled and the lowest empty state are means over any states that are degenerate with them. Those within 0.3 eV can differ, since a flatter band nearby can outweigh that state.", "The rest of the states lies in shells that aren't named, such as most elements' outer s, or in no orbital, as between the atoms.", "The remaining notes are on the crystal's structure and ground state.", "In a crystal of molecules, the gap in r²SCAN+rVV10 was typically 35 to 45% narrower than by G₀W₀ in our tests."], "caution": "Some of these results are doubtful; see the notes after them.", "values": {"filled_shells": {"N 2p": {"electrons_per_atom": 3.4, "centre_eV": -5.31, "lower_mark_eV": -9.7, "upper_mark_eV": -1.3}, "H 1s": {"electrons_per_atom": 0.7, "centre_eV": -5.76, "lower_mark_eV": -11.4, "upper_mark_eV": -3.4}, "Al 3p": {"electrons_per_atom": 1.1, "centre_eV": -4.25, "lower_mark_eV": -11.4, "upper_mark_eV": -1.0}, "C 2p": {"electrons_per_atom": 3.0, "centre_eV": -4.42, "lower_mark_eV": -9.2, "upper_mark_eV": -1.0}}, "shares_within_0.3_eV_of_the_valence_band_top_percent": {"C 2p": 70, "N 2p": 26, "Al 3p": 1, "H 1s": 1, "the rest": 2}, "shares_within_0.3_eV_of_the_conduction_band_bottom_percent": {"C 2p": 68, "N 2p": 27, "Al 3p": 1, "the rest": 4}, "shares_of_the_highest_filled_state_percent": {"C 2p": 69, "N 2p": 26, "Al 3p": 2, "H 1s": 1, "the rest": 3}, "shares_of_the_lowest_empty_state_percent": {"C 2p": 66, "N 2p": 30, "the rest": 4}}, "structure": {"cell": {"a": 15.699, "b": 7.199, "c": 8.384, "beta": 111}, "sites": [["N", "4i", 0.0648, 0, 0.3849], ["N", "4i", 0.1131, 0, 0.5567], ["H", "4i", 0.0962, 0, 0.1615], ["H", "4i", 0.2754, 0, 0.854], ["H", "4i", 0.3049, 0, 0.2766], ["H", "4i", 0.4258, 0, 0.8249], ["H", "4i", 0.4415, 0, 0.5435], ["H", "8j", 0.0648, 0.2484, 0.9616], ["H", "8j", 0.074, 0.353, 0.7798], ["H", "8j", 0.1702, 0.2502, 0.9332], ["Al", "4i", 0.0659, 0, 0.738], ["C", "4i", 0.1219, 0, 0.2995], ["C", "4i", 0.2033, 0, 0.5779], ["C", "4i", 0.212, 0, 0.4153], ["C", "4i", 0.2806, 0, 0.7285], ["C", "4i", 0.2983, 0, 0.4009], ["C", "4i", 0.3646, 0, 0.7112], ["C", "4i", 0.3736, 0, 0.5494], ["C", "8j", 0.0966, 0.2338, 0.8654]], "relaxed_in": "r²SCAN+rVV10", "starting_structure": "a measured one from the Crystallography Open Database"}, "ground_state": {"method": "r²SCAN+rVV10", "program": "our DFT code", "energy_above_hull_meV_per_atom": 221, "magnetic_order": "none"}, "notes_on_the_results": {"notes": ["What a shell has below the lowest energy that is counted, as in the 2s bands of N, O and F, is left out, so its count can be short. That limit may run through a band here, so the marks and centres of H 1s and Al 3p may depend on it."]}, "run_times": {"this_property": ["Our DFT code, r²SCAN+rVV10 single point with density of states (46 atoms, 4×4×4 k-mesh, 567-point k-mesh for the density of states): 54 s on 16 vCPUs (AMD EPYC)."]}}